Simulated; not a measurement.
{"formula": "Ga7AlO12", "space_group": "P-1", "property": "refractive index and optical absorption", "method": {"name": "r²SCAN by independent particles, moved to HSE06's gap, without excitons, local fields, phonons or spin–orbit coupling", "program": "dft", "known_error": "In our tests on 54 crystals with direct gaps over 1.2 eV, it missed the refractive index measured below the gap by 3% on average, while Abbe numbers were about a quarter too high, and absorption near the edge was often only half the measured."}, "notes": ["The remaining notes are on the crystal's structure and ground state.", "The gap in r²SCAN is typically 20 to 30% too narrow, by our tests."], "structure": {"cell": {"a": 7.48, "b": 7.593, "c": 8.363, "alpha": 72.73, "beta": 75.3, "gamma": 67.4}, "sites": [["Ga", "2i", 0.0273, 0.291, 0.2881], ["Ga", "2i", 0.0935, 0.0899, 0.7048], ["Ga", "2i", 0.1635, 0.6586, 0.0444], ["Ga", "2i", 0.2259, 0.4576, 0.4614], ["Ga", "2i", 0.2768, 0.0415, 0.0368], ["Ga", "2i", 0.3427, 0.8434, 0.4545], ["Ga", "2i", 0.4102, 0.4113, 0.7969], ["Al", "2i", 0.4709, 0.21, 0.2102], ["O", "2i", 0.0376, 0.3103, 0.5267], ["O", "2i", 0.0516, 0.276, 0.0557], ["O", "2i", 0.1235, 0.8831, 0.618], ["O", "2i", 0.1249, 0.8677, 0.1315], ["O", "2i", 0.197, 0.4721, 0.6954], ["O", "2i", 0.2207, 0.4358, 0.2195], ["O", "2i", 0.2924, 0.0622, 0.2753], ["O", "2i", 0.3099, 0.0189, 0.8047], ["O", "2i", 0.3752, 0.6338, 0.3697], ["O", "2i", 0.3802, 0.6229, 0.878], ["O", "2i", 0.4496, 0.2231, 0.4359], ["O", "2i", 0.4619, 0.1936, 0.9779]], "relaxed_in": "r²SCAN", "starting_structure": "an ordered model of a disordered alloy, made by putting other elements into a structure from the Materials Project or the Crystallography Open Database and relaxing it with the learned potential PET-OMat"}, "values": {"refractive_index_at_long_wavelengths": 1.84, "electronic_permittivity": 3.39, "refractive_index_at_589_nm": 1.87, "refractive_index_at_589_nm_by_polarisation": {"at 36° from b": 1.85, "at 39° from a": 1.87, "at 42° from c": 1.87}, "birefringence_at_long_wavelengths": 0.022, "birefringence_at_589_nm": 0.02, "abbe_number": 46, "onset_of_direct_absorption_at_1_per_μm_eV": 4.5, "onset_above_band_gap_eV": 0.12, "onset_of_direct_absorption_at_10_per_μm_eV": 5.57, "direct_absorption_at_589_nm_per_μm": 0, "efficiency_of_an_ideal_solar_cell_0.5_μm_thick_by_direct_absorption_percent": 0.0}, "ground_state": {"method": "r²SCAN", "program": "dft", "energy_above_hull_meV_per_atom": 2, "magnetic_order": "none"}, "notes_on_the_results": {"notes": ["Every transition is moved up by 1.14 eV, which makes the least direct gap 4.41 eV, as in HSE06. The band gap in HSE06 is 4.38 eV, and without phonons nothing is absorbed between the two.", "The transition across r²SCAN's least direct gap, at Γ, is allowed: its Kane energy 2|p|²/m is 2.26 eV, as a mean over polarisations.", "Some polarisation reaches 1 per μm at 4.42 eV, and at 5.11 eV all of them do, a spread of 0.69 eV. The first polarisation lies at 47° from c and the last at 44° from c, 90° apart.", "Up to 11 eV, the mean ε₂, smoothed, has a peak of 3.0 at 9.4 eV.", "The onsets share the error of HSE06's gap. In our tests on crystals other than halides to which it gave 4 to 6 eV, HSE06 missed 14 measured band gaps by 0.4 eV on average, nearly always too narrow, and 28 edges of absorption by as much, either way."]}, "run_times": {"this_property": ["HSE06 single point with band energies (40 atoms, 18 k-points, bands at 7 k-points): 61 s on 16 vCPUs (AMD EPYC).", "r²SCAN single point with independent-particle optics, 2 runs (40 atoms, 48 k-points): 25 s (1 k-point for the optics, 57 empty bands) and 16 min (99 empty bands) on 16 vCPUs (AMD EPYC).", "Together these used 4.6 vCPU-hours."]}}